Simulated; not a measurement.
{"formula": "IrPdIn2", "space_group": "P4/mmm", "property": "plasma frequency and Fermi velocity", "method": {"name": "r²SCAN", "program": "The DFT code and BoltzTraP2 26.3.1", "known_error": "In our tests on 28 metals, its plasma frequencies missed the measured ones by 13% in the median and were mostly too high, most of all in the magnets Fe and FeSn, at 1.7 and 2.6 times the measured."}, "notes": ["BoltzTraP2 interpolated the bands from 288 irreducible k-points. The sums over the Fermi surface are at 300 K, without spin–orbit coupling. The plasma frequency is Drude's, unscreened. All electrons are taken to have one mean free path λ, which isn't calculated. Correlations that make electrons heavier are left out."], "values": {"plasma_frequency_eV": 6.56, "rms_fermi_velocity_1e5_m_per_s": 8.63, "resistivity_times_mean_free_path_1e-16_ohm_m2": 10.4, "lowest_plasma_frequency_eV": 5.07, "highest_plasma_frequency_eV": 7.19, "resistivity_times_mean_free_path_along_best_axis_1e-16_ohm_m2": 8.48, "resistivity_times_mean_free_path_along_worst_axis_1e-16_ohm_m2": 18.8}, "structure": {"cell": {"a": 4.709, "c": 3.081}, "sites": [["Ir", "1a", 0, 0, 0], ["Pd", "1c", 0.5, 0.5, 0], ["In", "2e", 0, 0.5, 0.5]], "relaxed_in": "r²SCAN", "starting_structure": "a calculated one from the Alexandria database"}, "ground_state": {"method": "r²SCAN", "program": "dft", "energy_above_hull_meV_per_atom": 55, "magnetic_order": "none"}, "notes_on_the_results": {"notes": ["The plasma frequency is 7.19 eV in the ab plane and 5.07 along c, with a root mean square of 6.56. On their own k-mesh, these sums have 0.38 states per eV and atom at the Fermi level.", "The resistivity times λ is 8.48 × 10⁻¹⁶ Ω m² in the ab plane and 18.8 along c, with a harmonic mean of 10.4."]}, "run_times": {"this_property": ["r²SCAN single point with band energies, 3 runs (4 atoms, 648 k-points): from 6 s (bands at 110 k-points) to 15 s (bands at 320 k-points) on 4 vCPUs (AMD EPYC), summing to 28 s.", "BoltzTraP2, band interpolation and Boltzmann transport, 2 runs (4 atoms, 3 bands): 8 s (110 irreducible k-points) and 8 s (288 irreducible k-points) on 4 vCPUs (Intel Xeon).", "Together these used 2.9 vCPU-minutes."]}}